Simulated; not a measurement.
{"formula": "RbNaTeCl6", "space_group": "P312", "property": "refractive index and optical absorption", "method": {"name": "r²SCAN+rVV10 by independent particles, moved to HSE06's gap, without excitons, local fields, phonons or spin–orbit coupling", "program": "dft", "known_error": "In our tests on 54 crystals with direct gaps over 1.2 eV, it missed the refractive index measured below the gap by 3% on average, while Abbe numbers were about a quarter too high, and absorption near the edge was often only half the measured."}, "notes": ["The onsets share the error of HSE06's gap. In our tests on 150 semiconductors to which it gave 1 to 4 eV, HSE06 missed the measured gap by 0.3 eV on average, and was up to about 1 eV too narrow in ionic ones.", "Coordinates of k are in the reciprocal axes of the conventional cell.", "The remaining notes are on the crystal's structure and ground state.", "The gap of a halide in r²SCAN+rVV10 is typically 25 to 35% too narrow, by our tests.", "With spin–orbit coupling a gap in r²SCAN+rVV10 is usually too narrow, so it needn't be nearer the real one than the gap without."], "caution": "Some of these results are doubtful; see the notes after them.", "structure": {"cell": {"a": 6.961, "c": 6.872}, "sites": [["Rb", "1a", 0, 0, 0], ["Na", "1d", "1/3", "2/3", 0.5], ["Te", "1f", "2/3", "1/3", 0.5], ["Cl", "6l", 0.3816, 0.0225, 0.7163]], "relaxed_in": "r²SCAN+rVV10", "starting_structure": "a calculated one from the Alexandria database"}, "values": {"refractive_index_at_long_wavelengths": 1.87, "electronic_permittivity": 3.51, "refractive_index_at_589_nm": 1.96, "birefringence_at_long_wavelengths": 0.003, "birefringence_at_589_nm": 0.007, "abbe_number": 12, "onset_of_direct_absorption_at_1_per_μm_eV": 3.91, "onset_above_band_gap_eV": 0.04, "onset_of_direct_absorption_at_10_per_μm_eV": 3.96, "direct_absorption_at_589_nm_per_μm": 0, "efficiency_of_an_ideal_solar_cell_0.5_μm_thick_by_direct_absorption_percent": 0.1}, "ground_state": {"method": "r²SCAN+rVV10", "program": "dft", "energy_above_hull_meV_per_atom": 42, "magnetic_order": "none"}, "notes_on_the_results": {"notes": ["Every transition is moved up by 0.55 eV, which makes the least direct gap 3.91 eV, as in HSE06. The band gap in HSE06 is 3.88 eV, and without phonons nothing is absorbed between the two.", "The transition across r²SCAN+rVV10's least direct gap, at a point near k = (0.33, 0.33, 0.25), is allowed: its Kane energy 2|p|²/m is 1.12 eV, as a mean over polarisations (1.7 across c and 0.00 along c).", "The polarisations' onsets lie close together: their spread, from where one reaches 1 per μm to where all do, is 0.05 eV.", "Up to 11 eV, the mean ε₂, smoothed by 0.1 eV, has peaks of 10 at 4.2 eV, 2.0 at 5.2 eV and 12 at 6.2 eV.", "Spin–orbit coupling, which is left out, narrows the least direct gap by 0.37 eV, and may move the onsets by as much."]}, "run_times": {"this_property": ["HSE06 single point with band energies (9 atoms, 3×3×3 k-mesh, bands at 4 k-points): 20 s on 16 vCPUs (AMD EPYC).", "r²SCAN+rVV10 single point with independent-particle optics (9 atoms, 4×4×4 k-mesh, 89 bands, k·p interpolation between the k-points): 42 s on 4 vCPUs (Intel Xeon).", "r²SCAN+rVV10 single point with independent-particle optics (9 atoms, 4×4×4 k-mesh, 1 k-point for the optics, 21 empty bands): 31 s on 4 vCPUs (Intel Xeon).", "Together these used 10 vCPU-minutes."]}}